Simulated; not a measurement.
{"formula": "W3MoTe6Se2", "space_group": "P-6m2", "property": "band gap under pressure", "method": {"name": "r²SCAN+rVV10, from cells of slightly less and more volume with the shape and atoms relaxed, at 0 K", "program": "dft", "known_error": "In our tests of r²SCAN on nine mostly stiff crystals without moments, the gap's dE/d ln V was on average 1.0 eV from the measured one and its dE/dP 7 meV per GPa, though a soft crystal's error per GPa can be many times that."}, "notes": ["Its molecules, chains or layers are only weakly bound to one another, so the modulus, and any slope per GPa, is rough.", "The remaining notes are on the crystal's structure and ground state.", "The ground state's two gaps alone don't show whether spin–orbit coupling has inverted the bands.", "With spin–orbit coupling a gap in r²SCAN+rVV10 is usually too narrow, unless the bands are inverted, so it needn't be nearer the real one than the gap without."], "caution": "Some of these results are doubtful; see the notes after them.", "values": {"gap_slope_with_pressure_meV_per_GPa": 33.6, "gap_slope_with_log_volume_eV": -1.18, "least_direct_gap_slope_with_log_volume_eV": -1.18, "hydrostatic_bulk_modulus_GPa": 35.2}, "structure": {"cell": {"a": 3.474, "c": 27.927}, "sites": [["W", "1a", 0, 0, 0], ["W", "2h", "1/3", "2/3", 0.2433], ["Mo", "1b", 0, 0, 0.5], ["Te", "2g", 0, 0, 0.178], ["Te", "2g", 0, 0, 0.3087], ["Te", "2h", "1/3", "2/3", 0.4348], ["Se", "2h", "1/3", "2/3", 0.0576]], "relaxed_in": "r²SCAN+rVV10", "starting_structure": "a calculated one from the Alexandria database"}, "ground_state": {"method": "r²SCAN+rVV10", "program": "dft", "energy_above_hull_meV_per_atom": 41, "band_gap_eV": 0.39, "band_gap_with_spin_orbit_eV": 0.14, "magnetic_order": "none"}, "notes_on_the_results": {"notes": ["With 1% less and more volume (steps of 0.01 in ln V), and the shape and atoms relaxed, the pressure changes by +0.38 and −0.33 GPa, which is a bulk modulus of 35.2 GPa. Each 1% of volume changes a by 0.15% and c by 0.70%.", "The r²SCAN+rVV10 gap changes by +12 meV when squeezed and by −12 meV when stretched, so dE/d ln V is −1.18 eV and dE/dP is 33.6 meV per GPa.", "The gap stays direct, so the least direct gap has nearly the same slope.", "Spin–orbit coupling more than halves the gap in r²SCAN+rVV10, so these values, which leave it out, may be far off.", "The remaining notes are on the crystal's structure and ground state.", "In r²SCAN+rVV10, a gap as narrow as this crystal's is often half the real one, or less."]}, "run_times": {"this_property": ["r²SCAN+rVV10 relaxation in a fixed cell, 7 runs (12 atoms, 242 k-points): from 16 s (1 step) to 40 s (5 steps) on 16 vCPUs, summing to 3.1 min.", "r²SCAN+rVV10 single point with band energies, 2 runs (12 atoms, 162 k-points): 8 s (bands at 33 k-points) and 10 s (bands at 32 k-points) on 16 vCPUs.", "r²SCAN+rVV10 single point with band energies (12 atoms, 162 k-points, bands at 25 k-points): 44 s on 4 vCPUs (Intel Xeon).", "Together these used 57 vCPU-minutes."]}}